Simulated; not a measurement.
{"capacitor": "A film of wurtzite Al₀.₆₇Sc₀.₃₃N (0001), 8 cation planes thick, at the polar bulk's lattice, between Pt(111) electrodes, with 1 N added for each outermost cation at the top face", "model": "It's a periodic stack at 0 K, which starts as one domain with abrupt, coherent interfaces, though the search may move their outermost anions. One slab of the electrode joins the film's top to the next image's bottom, which shorts the capacitor. The cell's area is 27.6 Å², each plane has 3 of the film's cations, and the electrodes are strained onto it. The alloy is one ordered arrangement, with the same composition in every layer, and its rarer cations in zigzag chains of neighbours across the film, so its gap can differ from a random alloy's. Unless a change is named, the film starts stoichiometric, in whole bilayers. Polarisation is counted from the flat, layered form's, so it points to the metal-polar face.", "method": "Plane-wave PAW DFT in VASP 6.6.1 at 520 eV, with 6 irreducible k-points, Gaussian smearing of 0.15 eV and no spin. For each face the learned potential PET-MAD proposed structures, from a basin-hopping search of the registry and the outermost atoms' places, at one orientation of the electrode. Where it found several low ones, they were ranked by three DFT steps each, in a film of 6 cation planes whose middle was held as in the bulk. The whole stack's atoms and its third cell vector were then relaxed in r²SCAN+rVV10, with PET-MAD proposing the steps. Every other method is a single point on that structure. A barrier is the distance from the Fermi level to the film's band edge, extrapolated to its outermost cations along the straight line of the electrostatic potential at its middle's atoms, whose slope is the field. In a polar (001) fluorite that line is fitted with a tail from each face, which falls to 31% a plane, so its field is the one that the middle would have without the faces' distortions. r²SCAN+rVV10's edges are those of a crystal that repeats the film's middle, on a Γ-centred mesh and without spin–orbit coupling. Each other method's edges are those, moved by its difference from r²SCAN+rVV10 in the bulk. r²SCAN+rVV10, PBEsol, LDA and RPBE, whose gaps are too small, are each self-consistent in the whole stack, as is TASK, whose gap is wider. The values with HSE06's edges keep r²SCAN+rVV10's potential and Fermi level in the stack. The polarisation is the Berry phase of the crystal that repeats the middle, and the displacement field adds the electrons' response to the film's field, by PBEsol's optical permittivity. A layer's offset is null where it lacks a fifth or more of the bulk's anions. A contact is a pair within 1.2 times the sum of its covalent radii, and isn't a bond where anions lie between two metals.", "known_errors": "These ideal interfaces miss our marks against measured ones, which are rough, oxidised and full of defects. Our 52 barriers with HSE06's edges are a mean of 0.6 eV (28%) off, counting three that we couldn't calculate as wholly wrong, and their changes between electrodes 0.47 eV (94%), with 71% of signs right. In GaN the Fermi level always came out too near the valence band, by up to 1.2 eV. In our own tests, HSE06 in the whole stack differed from its edges alone by a mean of 0.15 eV, and by up to 0.7 (25%). An electrode twice as thick moved two stacks' barriers by up to 0.07 eV (3%), and Quantum ESPRESSO matched VASP's PBEsol barriers to a mean of 0.01 eV (under 1%). The barriers' changes on switching also miss our mark. Eight are a mean of 0.7 eV (130%) from measured ones, which is worse than guessing no change. SrRuO₃'s screening length on BaTiO₃ is 2.1 and 3.4 times two measured ones. An electrode twice as thick moved two stacks' changes by 0.05 eV (14 and 10%). The four built-in voltages that we checked against measurements were a mean of 1.3 V (about 190%) off, and two had the wrong sign. These energies have no measured values to be checked against. Faces of nearly the same energy can have very different barriers, and the search can miss a lower one. Between HfO₂, Hf₀.₅Zr₀.₅O₂ and ZrO₂ on one electrode, beyond the usual shift between those films, 30% of the barriers differed by over 0.25 eV (14% of their mean), and the worst by 2.5 eV, which can reverse the change on switching. So such a difference may come from the face that was found, and not from the film or electrode.", "doubts": ["Some of these results are doubtful; see the notes after them."], "the_film's_bulk": {"lattice": "stress-free", "atoms_in_its_cell": 12, "that_cell's_r²SCAN+rVV10_edges_A": [5.636, 5.657, 4.96], "angles_deg": [90.0, 90.0, 119.9], "gaps_eV": {"r²SCAN+rVV10": 3.28, "PBEsol": 2.8, "LDA": 2.75, "RPBE": 2.94, "TASK": 3.93, "HSE06": 4.2}, "the_polar_phase's_r²SCAN+rVV10_polarisation_across_the_film_uC_per_cm2": 106.3, "its_PBEsol_optical_permittivity": 5.7}, "the_electrodes": {"crystal": "fcc Pt", "face": "Pt(111)", "r²SCAN+rVV10_bulk_a_b_c_A": [3.935, 3.935, 3.935], "principal_strains_to_fit_the_film_percent": [1.8, 1.3], "atomic_planes": 5, "atoms_in_its_first_plane": {"Pt": 4}}, "on_switching": {"about": "Each polarity has its own lowest interfaces, so these include any change in their bonding or registry, which a real electrode may not follow. The effective screening length is ε₀ times the barrier's change over the displacement field's, and is negative where that bonding outweighs the imperfect screening.", "the_bottom_electrode": {"electron_barrier_with_the_polarisation_pointing_away_less_towards_it_eV": {"the_methods_agree_in_sign": "yes", "r²SCAN+rVV10_with_spin": -0.37}}, "the_top_electrode": {"electron_barrier_with_the_polarisation_pointing_away_less_towards_it_eV": {"the_methods_agree_in_sign": "yes"}}, "built-in_voltage_as_the_top's_electron_barrier_less_the_bottom's_interpolated_to_no_displacement_field_V": {"the_methods_agree_in_sign": "too close to tell"}, "mean_of_the_two_electron_barriers_upwards_less_downwards_eV": {"r²SCAN+rVV10": -0.43, "PBEsol": -0.39, "LDA": -0.38, "RPBE": -0.41, "TASK": -0.49, "the_methods_agree_in_sign": "yes"}, "energy_polarised_upwards_less_downwards_J_per_m2": {"r²SCAN+rVV10": -1.37, "PBEsol": -1.26, "LDA": -1.5, "RPBE": -0.62, "the_methods_agree_in_sign": "yes", "PBEsol_on_a_finer_k-mesh": -1.25, "r²SCAN+rVV10_with_spin": -1.34}, "r²SCAN+rVV10_voltage_on_the_top_electrode_that_would_make_both_equally_stable_to_first_order_V": 0.65}, "what_the_change_does": {"about": "These are against the same capacitor with no change. The changed face was searched afresh, so they include any change in its reconstruction or registry, which can outweigh a small change's own effect. The N comes from N₂ at 0 K, with no zero-point energy or correction of the molecule's binding.", "without_the_change": "It stays polar, with 102% of the bulk's polarisation across its middle.", "polarised_upwards": {"outcome": "It stays polar, with 99% of the bulk's polarisation across its middle.", "shift_of_the_top's_electron_barrier_eV": {"r²SCAN+rVV10": -0.47, "PBEsol": -0.44, "LDA": -0.42, "RPBE": -0.46, "TASK": -0.53, "the_methods_agree_in_sign": "yes"}, "energy_of_the_change_eV_for_each_atom_added": {"r²SCAN+rVV10": 0.65, "PBEsol": 0.59, "LDA": 0.25, "RPBE": 1.19, "the_methods_agree_in_sign": "yes", "PBEsol_on_a_finer_k-mesh": 0.59, "r²SCAN+rVV10_with_spin": 0.66}}, "polarised_downwards": {"outcome": "It stays polar, with 99% of the bulk's polarisation across its middle.", "shift_of_the_top's_electron_barrier_eV": {"r²SCAN+rVV10": 0.38, "PBEsol": 0.33, "LDA": 0.33, "RPBE": 0.35, "TASK": 0.43, "the_methods_agree_in_sign": "yes"}, "energy_of_the_change_eV_for_each_atom_added": {"r²SCAN+rVV10": 1.44, "PBEsol": 1.32, "LDA": 1.11, "RPBE": 1.54, "the_methods_agree_in_sign": "yes", "PBEsol_on_a_finer_k-mesh": 1.31, "r²SCAN+rVV10_with_spin": 1.43}}}, "polarised_upwards": {"outcome": "It stays polar, with 99% of the bulk's polarisation across its middle.", "between_the_outermost_cation_planes_A": 17.39, "barriers_at_the_bottom_and_top_eV": {"HSE06's edges on r²SCAN+rVV10's line-up": {"for_electrons": [2.1, 2.08], "for_holes": [2.05, 2.06]}, "r²SCAN+rVV10": {"for_electrons": [1.76, 1.75], "for_holes": [1.48, 1.49]}, "PBEsol": {"for_electrons": [1.45, 1.44], "for_holes": [1.3, 1.31]}, "LDA": {"for_electrons": [1.42, 1.41], "for_holes": [1.28, 1.29]}, "RPBE": {"for_electrons": [1.55, 1.52], "for_holes": [1.34, 1.37]}, "TASK": {"for_electrons": [2.24, 2.2], "for_holes": [1.64, 1.68]}, "PBEsol_on_a_finer_k-mesh": {"for_electrons": [1.45, 1.43], "for_holes": [1.3, 1.31]}}, "r²SCAN+rVV10_in_the_middle": {"upward_polarisation_of_its_structure_at_no_field_uC_per_cm2": 105.3, "upward_displacement_field_uC_per_cm2": 105.2, "strain_across_the_film_percent": -0.1}, "r²SCAN+rVV10_cation_planes_from_the_bottom": {"height_A": [0.0, 2.51, 4.99, 7.47, 9.95, 12.42, 14.89, 17.39], "cations'_offset_above_their_layer's_anions_A": [0.43, 0.51, 0.5, 0.5, 0.5, 0.49, 0.5, 0.52], "that_offset_in_the_bulk_A": [0.5, 0.5, 0.5, 0.5, 0.5, 0.5, 0.5, 0.5], "states_at_the_Fermi_level_per_eV_and_cation": [0.02, 0.003, 0.00035, 6.8e-05, 3.4e-05, 0.00021, 0.0011, 0.01], "cations'_mean_Bader_charge_e": [2.23, 2.23, 2.23, 2.23, 2.23, 2.23, 2.23, 2.24]}, "r²SCAN+rVV10_interfaces": {"bottom": {"outermost_cations_to_the_electrode's_first_plane_A": 2.57, "that_plane's_buckling_A": 0.41, "outermost_non-metals'_heights_beyond_those_cations_A": {"N": [0.3, 0.5, 0.5]}, "contacts_from_the_film_to_the_electrode": [{"pair": "N–Pt", "per_nm2": 10.9, "shortest_and_mean_A": [2.09, 2.12]}, {"pair": "Sc–Pt", "per_nm2": 14.5, "shortest_and_mean_A": [2.66, 3.32]}, {"pair": "Al–Pt", "per_nm2": 21.7, "shortest_and_mean_A": [3.01, 3.05]}], "Bader_charge_of_the_electrode's_nearer_half_e_per_nm2": 0.52, "outermost_non-metals'_mean_Bader_charges_e": {"N": -1.82}, "search": "PET-MAD relaxed 192 structures, and DFT tried 4. In J/m² over the chosen one they had 0.00, 0.01, 0.24, 0.23 in r²SCAN+rVV10, roughly, and 0.00, 0.07, 0.19, 0.21 on PET-MAD."}, "top": {"outermost_cations_to_the_electrode's_first_plane_A": 3.29, "that_plane's_buckling_A": 0.27, "outermost_non-metals'_heights_beyond_those_cations_A": {"N": [-0.6, -0.53, -0.44, 1.65, 1.74, 2.07]}, "contacts_from_the_film_to_the_electrode": [{"pair": "N–Pt", "per_nm2": 21.7, "shortest_and_mean_A": [1.96, 2.05]}, {"pair": "Sc–Pt", "per_nm2": 10.9, "shortest_and_mean_A": [3.4, 3.51]}], "bonds_between_non-metals": [{"pair": "N–N", "per_nm2": 3.6, "shortest_and_mean_A": [1.25, 1.25]}], "Bader_charge_of_the_electrode's_nearer_half_e_per_nm2": 2.49, "outermost_non-metals'_mean_Bader_charges_e": {"N": -1.46}, "search": "PET-MAD relaxed 192 structures, and DFT tried 4. In J/m² over the chosen one they had 0.00, 0.07, 0.09, 0.26 in r²SCAN+rVV10, roughly, and 0.00, 0.06, 0.19, 0.21 on PET-MAD."}}, "r²SCAN+rVV10_structure": {"formula": "N27Sc8Al16Pt20", "cell_A": [[5.636, 0.0, 0.0], [-2.818, 4.905, 0.0], [0.351, 2.624, 32.309]], "atoms_x_y_z_A": "Pt 2.85 3.26 -4.88; Pt 4.14 0.83 -4.86; Pt 1.41 0.91 -4.82; Pt -0.02 3.30 -4.81; Pt 5.59 0.00 -2.83; Pt 4.29 2.34 -2.52; Pt 1.47 2.58 -2.51; Pt 2.61 0.01 -2.42; N -1.07 1.87 -0.50; N 1.75 3.08 -0.50; N 2.10 0.02 -0.30; Sc 5.59 0.03 -0.16; Al 0.01 3.26 0.08; Al 2.82 1.70 0.08; N 2.90 1.81 1.96; N 0.08 3.15 1.97; N 5.49 0.03 2.08; Sc 1.93 0.03 2.45; Al -0.95 1.69 2.54; Al 1.87 3.26 2.54; N -1.02 1.80 4.42; N 1.79 3.16 4.43; N 2.02 0.03 4.62; Sc 5.57 0.03 4.95; Al 0.01 3.25 5.02; Al 2.83 1.71 5.02; N 0.09 3.15 6.90; N 2.91 1.81 6.90; N 5.50 0.03 7.11; Sc 1.95 0.03 7.41; Al -0.95 1.71 7.50; Al 1.87 3.25 7.50; N -1.03 1.81 9.38; N 1.79 3.15 9.38; N 2.02 0.03 9.60; Sc 5.56 0.02 9.89; Al 0.02 3.24 9.98; Al 2.83 1.72 9.98; N 0.11 3.14 11.86; N 2.91 1.83 11.86; N 5.48 0.02 12.07; Sc 1.96 0.02 12.32; Al -0.95 1.71 12.46; Al 1.87 3.25 12.49; N -1.02 1.82 14.33; N 1.79 3.15 14.39; N 2.04 0.02 14.45; Sc -0.03 0.05 14.79; Al 2.85 1.67 14.92; Al -0.02 3.27 14.95; N 2.92 1.75 16.79; N 0.03 3.17 16.85; N 5.50 0.04 16.95; Al 1.88 3.27 17.20; Al -0.95 1.68 17.46; Sc 1.88 0.05 17.50; N 1.74 2.75 19.04; N 1.65 1.51 19.13; N 4.55 1.75 19.46; Pt 3.12 0.85 20.57; Pt -1.11 3.39 20.66; Pt 0.35 0.93 20.66; Pt 1.75 3.52 20.84; Pt 1.76 0.15 22.88; Pt 4.58 0.22 22.97; Pt 3.15 2.62 23.01; Pt 0.33 2.64 23.04; Pt 3.16 4.29 25.22; Pt 0.33 4.29 25.23; Pt 1.75 1.83 25.23; Pt 4.56 1.83 25.24"}}, "polarised_downwards": {"outcome": "It stays polar, with 99% of the bulk's polarisation across its middle.", "between_the_outermost_cation_planes_A": 17.4, "barriers_at_the_bottom_and_top_eV": {"HSE06's edges on r²SCAN+rVV10's line-up": {"for_electrons": [2.46, 2.58], "for_holes": [1.72, 1.6]}, "r²SCAN+rVV10": {"for_electrons": [2.12, 2.25], "for_holes": [1.15, 1.02]}, "PBEsol": {"for_electrons": [1.79, 1.88], "for_holes": [1.0, 0.9]}, "LDA": {"for_electrons": [1.73, 1.85], "for_holes": [1.0, 0.88]}, "RPBE": {"for_electrons": [1.89, 2.01], "for_holes": [1.04, 0.92]}, "TASK": {"for_electrons": [2.63, 2.78], "for_holes": [1.29, 1.13]}, "PBEsol_on_a_finer_k-mesh": {"for_electrons": [1.79, 1.87], "for_holes": [1.0, 0.91]}, "r²SCAN+rVV10_with_spin": {"for_electrons": [2.13, 2.23], "for_holes": [1.14, 1.04]}}, "upward_field_in_the_film_MV_per_cm": {"r²SCAN+rVV10": 0.7, "PBEsol": 0.5, "LDA": 0.7, "RPBE": 0.7, "TASK": 0.9}, "r²SCAN+rVV10_in_the_middle": {"upward_polarisation_of_its_structure_at_no_field_uC_per_cm2": -105.7, "upward_displacement_field_uC_per_cm2": -105.3, "strain_across_the_film_percent": -0.1}, "r²SCAN+rVV10_cation_planes_from_the_bottom": {"height_A": [0.0, 2.53, 5.01, 7.48, 9.96, 12.44, 14.94, 17.4], "cations'_offset_above_their_layer's_anions_A": [-0.55, -0.5, -0.5, -0.5, -0.5, -0.5, -0.5, -0.52], "that_offset_in_the_bulk_A": [-0.5, -0.5, -0.5, -0.5, -0.5, -0.5, -0.5, -0.5], "states_at_the_Fermi_level_per_eV_and_cation": [0.019, 0.012, 0.0009, 0.00041, 5.6e-05, 0.00019, 0.0011, 0.018], "cations'_mean_Bader_charge_e": [2.19, 2.23, 2.23, 2.23, 2.23, 2.23, 2.24, 2.21]}, "r²SCAN+rVV10_interfaces": {"bottom": {"outermost_cations_to_the_electrode's_first_plane_A": 2.41, "that_plane's_buckling_A": 0.13, "outermost_non-metals'_heights_beyond_those_cations_A": {"N": [-0.61, -0.61, -0.43]}, "contacts_from_the_film_to_the_electrode": [{"pair": "Al–Pt", "per_nm2": 10.9, "shortest_and_mean_A": [2.53, 2.71]}, {"pair": "Sc–Pt", "per_nm2": 14.5, "shortest_and_mean_A": [2.7, 3.14]}], "Bader_charge_of_the_electrode's_nearer_half_e_per_nm2": -5.17, "outermost_non-metals'_mean_Bader_charges_e": {"N": -2.18}, "search": "PET-MAD relaxed 192 structures, and DFT tried 4. In J/m² over the chosen one they had 0.00, 0.02, 0.01, 0.26 in r²SCAN+rVV10, roughly, and 0.00, 0.01, 0.03, 0.30 on PET-MAD."}, "top": {"outermost_cations_to_the_electrode's_first_plane_A": 4.27, "that_plane's_buckling_A": 0.37, "outermost_non-metals'_heights_beyond_those_cations_A": {"N": [-0.03, 0.52, 1.07, 2.14, 2.44, 2.49]}, "contacts_from_the_film_to_the_electrode": [{"pair": "N–Pt", "per_nm2": 10.9, "shortest_and_mean_A": [1.93, 2.0]}], "bonds_between_non-metals": [{"pair": "N–N", "per_nm2": 7.2, "shortest_and_mean_A": [1.18, 1.19]}], "this_face_has_reacted": "The electrode took 1 of the film's N in each cell, against 3 of its cations in a plane.", "Bader_charge_of_the_electrode's_nearer_half_e_per_nm2": 1.63, "outermost_non-metals'_mean_Bader_charges_e": {"N": -0.94}, "search": "PET-MAD relaxed 192 structures, and DFT tried 4. In J/m² over the chosen one they had 0.20, 0.34, 0.00, 0.14 in r²SCAN+rVV10, roughly, and -0.10, -0.07, 0.00, 0.00 on PET-MAD."}}, "r²SCAN+rVV10_structure": {"formula": "N27Sc8Al16Pt20", "cell_A": [[5.636, 0.0, 0.0], [-2.818, 4.905, 0.0], [0.006, 2.096, 33.109]], "atoms_x_y_z_A": "Pt -1.63 3.97 -6.94; Pt 2.61 1.52 -6.93; Pt 1.19 3.97 -6.93; Pt -0.23 1.51 -6.93; Pt 1.18 0.71 -4.72; Pt 4.03 0.70 -4.70; Pt -0.22 3.16 -4.70; Pt 2.61 3.17 -4.69; Pt -0.23 4.80 -2.48; Pt 1.19 2.33 -2.41; Pt 4.01 2.35 -2.39; Pt 2.61 4.80 -2.36; Al 3.72 3.18 0.00; Sc 0.83 4.86 0.00; Al 0.90 1.63 0.00; N -2.71 4.85 0.43; N 2.68 1.73 0.61; N -0.13 3.08 0.61; Al 2.76 1.62 2.49; Al -0.06 3.18 2.49; Sc 2.82 4.85 2.60; N 0.74 4.86 2.92; N 3.79 3.07 3.08; N 0.97 1.73 3.08; Al 3.72 3.17 4.97; Al 0.90 1.63 4.97; Sc 0.82 4.85 5.09; N -2.72 4.86 5.37; N 2.68 1.74 5.57; N -0.14 3.07 5.57; Al 2.76 1.64 7.45; Al -0.06 3.17 7.45; Sc 2.84 4.85 7.55; N 0.74 4.86 7.84; N 3.80 3.07 8.05; N 0.98 1.73 8.05; Al 3.72 3.17 9.93; Al 0.90 1.64 9.93; Sc 0.82 4.86 10.01; N -2.73 4.86 10.32; N 2.68 1.73 10.53; N -0.14 3.08 10.53; Al 2.75 1.63 12.41; Al -0.06 3.19 12.41; Sc 2.82 4.86 12.49; N 0.75 4.86 12.83; N 3.79 3.08 12.98; N 0.97 1.73 13.01; Al 3.72 3.20 14.85; Al 0.89 1.61 14.89; Sc 0.86 4.86 15.08; N -2.67 4.84 15.34; N 2.67 1.81 15.48; N -0.19 3.02 15.50; Al 2.63 1.43 17.28; Al 0.15 3.13 17.32; N 0.77 4.83 17.37; Sc 2.81 4.87 17.59; N 0.97 1.65 17.92; N -1.72 3.01 18.47; N 4.14 2.51 19.54; N 2.05 4.61 19.84; N 1.37 3.65 19.89; Pt 4.00 2.83 21.43; Pt 5.40 0.37 21.71; Pt 1.16 2.84 21.72; Pt 2.52 0.38 21.80; Pt -0.22 1.97 23.92; Pt 2.62 2.01 23.94; Pt -1.64 4.40 23.95; Pt 1.17 4.44 24.01"}}, "notes_on_the_results": {"doubts": ["With the film polarised downwards, the top face reacted in the search and isn't abrupt, as the electrode took 1 of the film's N in each cell, against 3 of its cations in a plane."]}, "run_times": ["r²SCAN+rVV10 relaxation of the film's bulk crystal in VASP (12 atoms): 1,844 s on 32 vCPUs (AMD EPYC).", "r²SCAN+rVV10, PBEsol, LDA, RPBE, TASK band edges of the film's bulk crystal in VASP (12 atoms): 82 s on 32 vCPUs (Intel Xeon).", "HSE06 band edges of the film's bulk crystal in VASP (12 atoms): 927 s on 32 vCPUs (AMD EPYC).", "r²SCAN+rVV10 Berry phases and PBEsol optical permittivity of the film's bulk crystal in VASP (12 atoms): 672 s on 32 vCPUs (AMD EPYC).", "r²SCAN+rVV10 relaxation of an electrode's bulk crystal in VASP (4 atoms): 309 s on 16 vCPUs (AMD EPYC).", "r²SCAN+rVV10 relaxation and single points of a molecule in VASP (2 atoms): 178 s on 16 vCPUs (AMD EPYC).", "search for an interface's structure with the learned potential PET-MAD, 4 runs (44 to 47 atoms): 231 to 341 s each on 32 vCPUs (AMD EPYC, Intel Xeon).", "first relaxation of a capacitor with the learned potential PET-MAD, 18 runs (56 to 71 atoms): 14 to 23 s each on 8 vCPUs (AMD EPYC, Intel Xeon).", "r²SCAN+rVV10 relaxation of a capacitor in VASP, with steps from PET-MAD, 18 runs (56 to 71 atoms): 608 to 1,881 s each on 32 vCPUs (AMD EPYC, Intel Xeon).", "r²SCAN+rVV10 single point of a capacitor in VASP, with Bader charges by critic2, 3 runs (68 to 71 atoms): 491 to 533 s each on 32 vCPUs (AMD EPYC).", "PBEsol, LDA, RPBE single points of a capacitor in VASP, 3 runs (68 to 71 atoms): 418 to 497 s each on 32 vCPUs (AMD EPYC).", "PBEsol single point of a capacitor in VASP, 3 runs (68 to 71 atoms): 354 to 540 s each on 32 vCPUs (AMD EPYC, Intel Xeon).", "r²SCAN+rVV10 single point of a capacitor with spin in VASP, 3 runs (68 to 71 atoms): 987 to 1,292 s each on 32 vCPUs (AMD EPYC).", "TASK single point of a capacitor in VASP, 3 runs (68 to 71 atoms): 407 to 515 s each on 32 vCPUs (AMD EPYC).", "r²SCAN+rVV10 band edges and Berry phase of a crystal that repeats the film's middle in VASP, 3 runs (12 atoms): 105 to 129 s each on 32 vCPUs (AMD EPYC)."]}